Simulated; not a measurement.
{"formula": "Rb5Cl2F3", "space_group": "C2/m", "property": "effective masses", "method": {"name": "r²SCAN+rVV10 without spin–orbit coupling or phonons, as the bare bands' conductivity masses, averaged over each edge's carriers at 300 K", "program": "The DFT code and BoltzTraP2 26.3.1", "known_error": "We have no test on bands as narrow as its holes', whose masses depend strongly on the functional, and whose real carriers often hop as small polarons, while in our tests the electrons' masses of 12 semiconductors were 8% off HSE06's."}, "notes": ["A carrier's mass is the harmonic mean over directions.", "The distance to the next band is the least at one k-point, among the states within 0.1 eV of the edge.", "Values are capped at 50 mₑ. A heavier mass is only rough, and the interpolation's noise can make it far too light.", "The remaining notes are on the crystal's structure and ground state.", "The gap of a halide in r²SCAN+rVV10 is typically 25 to 35% too narrow, by our tests."], "structure": {"cell": {"a": 14.809, "b": 4.268, "c": 10.551, "beta": 125.22}, "sites": [["Rb", "2a", 0, 0, 0], ["Rb", "4i", 0.0795, 0, 0.4111], ["Rb", "4i", 0.3059, 0, 0.1853], ["Cl", "4i", 0.3282, 0, 0.7311], ["F", "2d", 0, 0.5, 0.5], ["F", "4i", 0.1162, 0, 0.8766]], "relaxed_in": "r²SCAN+rVV10", "starting_structure": "a calculated one from the Alexandria database"}, "values": {"electron_mass_mₑ": 0.47, "electron_masses_by_direction_mₑ": {"at 8° from a": 0.47, "across that direction": 0.46}, "electron_density_of_states_mass_mₑ": 0.46, "effective_density_of_conduction_states_at_300_K_per_cm3": 7.9e+18, "conduction_bottom_at": "Γ", "distance_to_the_next_conduction_band_eV": 1.8, "hole_mass_mₑ": 4.1, "hole_masses_by_direction_mₑ": {"along b": 1.5, "at 5° from the normal to the ab plane": 24, "at 5° from a": "over 50"}, "hole_density_of_states_mass_mₑ": 6.2, "effective_density_of_valence_states_at_300_K_per_cm3": 3.8e+20, "valence_top_at": "Γ", "distance_to_the_next_valence_band_eV": 0.01}, "ground_state": {"method": "r²SCAN+rVV10", "program": "dft", "energy_above_hull_meV_per_atom": 25, "magnetic_order": "none"}, "notes_on_the_results": {"notes": ["Holes, whose edge lies at Γ: 1.48 mₑ along b, 23.6 at 5° from the normal to the ab plane and 140 at 5° from a, with a harmonic mean of 4.14. Their density-of-states mass, with all bands and valleys, is 6.15 mₑ. At the edge's own wavevector, the next band lies 0.12 eV lower. Among the states within 0.1 eV of the edge, that vertical distance falls to about 0.01 eV."]}, "run_times": {"this_property": ["r²SCAN+rVV10 single point with band energies, 5 runs (10 atoms, 40 k-points): from 6 s (bands at 181 k-points) to 13 s (bands at 320 k-points) on 16 vCPUs (Intel Xeon), summing to 50 s.", "BoltzTraP2, band interpolation and Boltzmann transport (10 atoms, 8 bands, 339 irreducible k-points): 6 s on 4 vCPUs (AMD EPYC).", "Together these used 14 vCPU-minutes."]}}